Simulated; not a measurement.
{"formula": "CeSm2ErN4", "space_group": "P2/m", "property": "band gap", "method": {"name": "HSE06, without phonons or spin–orbit coupling", "program": "our DFT code", "known_error": "In our tests HSE06 closed several narrow gaps, of up to 0.3 eV, and an optical one of 0.75 eV. A zero can also be false where the real crystal has a lower symmetry."}, "notes": ["The calculation keeps the crystal's symmetry, so it could miss a gap that needs orbitals or charges to order, or atoms to pair.", "The remaining notes are on the crystal's structure and ground state.", "Sm and Er are calculated as trivalent, with their 4f electrons held in the core, so those moments and levels are left out. Their PAW files are pslibrary's, regenerated with an added f projector that was set by agreement with VASP.", "r²SCAN leaves the 4f electron of trivalent Ce at the Fermi level, which can make an insulator a metal. A partly filled 4f shell has several states in r²SCAN, and a calculation can end in one that is up to 0.1 eV per atom above the lowest."], "caution": "Some of these results are doubtful; see the notes after them.", "values": {"band_gap_eV": 0.0}, "structure": {"cell": {"a": 6.105, "b": 3.533, "c": 6.111, "beta": 109.29}, "sites": [["Ce", "1a", 0, 0, 0], ["Sm", "1f", 0, 0.5, 0.5], ["Sm", "1g", 0.5, 0, 0.5], ["Er", "1e", 0.5, 0.5, 0], ["N", "2m", 0.2543, 0, 0.7608], ["N", "2n", 0.2502, 0.5, 0.2417]], "relaxed_in": "r²SCAN", "starting_structure": "a calculated one from the Alexandria database"}, "ground_state": {"method": "r²SCAN", "program": "our DFT code", "energy_above_hull_meV_per_atom": 21, "band_gap_eV": 0.0, "magnetic_order_without_the_4f_moments_of_Sm_and_Er": "antiferromagnetic", "kind_of_order_is_decided_in_this_method": false}, "repeats": [{"of": "relaxation and ground state", "report": ["It gave no result. It was stopped before it finished."], "run_times": {"this_calculation": ["The learned potential PET-OMat, finite-difference Hessian to precondition DFT's relaxation (32 atoms): 12 s on 4 vCPUs (AMD EPYC)."]}}, {"of": "a hybrid functional", "report": ["VASP repeated HSE06 on the ground state's structure, at the same band edges, and found no gap.", "Moments in HSE06: Ce 0.63 (0.36 before) μB, with a net moment of 0.12 μB per formula unit. This run's coarser k-mesh can itself move a metal's moments by about 0.05 μB.", "VASP holds the 4f electrons of Sm and Er in the core too. The f projector that our DFT code uses there was set by agreement with VASP, so this repeat isn't wholly independent."], "run_times": {"this_calculation": ["Our DFT code, HSE06 single point with band energies (32 atoms, 4 k-points, bands at 2 k-points, spin-polarised): 19 min on 16 vCPUs (Intel Xeon)."]}}], "notes_on_the_results": {"notes": ["HSE06 loses the moments that r²SCAN has, so its result is for a state without any.", "The remaining notes are on the crystal's structure and ground state.", "The magnetic order is undecided, since the lowest states are too close to rank with confidence. Only some starts reach its moments, and DFT often gives such a metal moments that the real one lacks, so this one's may not be real. In the real crystal, ordered 4f spins can induce such weak moments, and set their order."]}, "run_times": {"this_property": ["Our DFT code, HSE06 single point with band energies (32 atoms, 36 k-points, bands at 8 k-points, spin-polarised): 2.7 h on 32 vCPUs (AMD EPYC).", "Our DFT code, PBEsol+U single point (32 atoms, 8 k-points, spin-polarised): 29 s on 4 vCPUs (AMD EPYC).", "Our DFT code, HSE06 single point (32 atoms, 36 k-points, spin-polarised): 47 min on 32 vCPUs (AMD EPYC).", "Together these used 113 vCPU-hours."]}}